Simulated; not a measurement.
{"formula": "Mg3Cu8Ag", "space_group": "P3m1", "property": "Bader charges", "method": {"name": "r²SCAN, with Bader's analysis of the density", "program": "our DFT code", "known_error": "In our tests on over 100 crystals, our DFT code's and VASP's mean charges of an element differed by 0.01 e in the median, and by about 0.3 e at most, in perchlorates, where our DFT code's match a calculation with all the electrons."}, "notes": ["Sites are numbered by element in the order of the structure's list, and are given only where an element's atoms differ by 0.05 e or more.", "A Bader charge is not an oxidation state: in a salt it's usually smaller, and in an alloy it also counts how the atoms share the space.", "Our own script averages the atoms' charges, and gives any maximum of the density on a bond between two like atoms of a non-metal or metalloid to those atoms.", "Electrons between the atoms, as in an electride, count as an atom's unless the density has a maximum there."], "structure": {"cell": {"a": 4.911, "c": 7.957}, "sites": [["Mg", "1a", 0, 0, 0], ["Mg", "1a", 0, 0, 0.3826], ["Mg", "1b", "1/3", "2/3", 0.5182], ["Cu", "1c", "2/3", "1/3", 0.4449], ["Cu", "1c", "2/3", "1/3", 0.9465], ["Cu", "3d", 0.4974, 0.5026, 0.1969], ["Cu", "3d", 0.8354, 0.1646, 0.6949], ["Ag", "1b", "1/3", "2/3", 0.8873]], "relaxed_in": "r²SCAN", "starting_structure": "a calculated one from the Alexandria database"}, "values": {"mean_charges_e": {"Mg": 1.58, "Cu": -0.55, "Ag": -0.37}, "charges_of_unlike_sites_e": {"Cu1": -0.69, "Cu2": -0.3, "Cu3": -0.62, "Cu4": -0.51}, "mean_basin_volumes_Å3": {"Mg": 6.0, "Cu": 16.1, "Ag": 19.6}}, "ground_state": {"method": "r²SCAN", "program": "our DFT code", "energy_above_hull_meV_per_atom": 10, "magnetic_order": "none"}, "run_times": {"this_property": ["Our DFT code, r²SCAN single point with Bader charges (12 atoms, 700 k-points): 2.1 min on 4 vCPUs (Intel Xeon)."]}}